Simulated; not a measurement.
{"formula": "Cs2CaCdI6", "space_group": "P-3m1", "property": "refractive index and optical absorption", "method": {"name": "r²SCAN+rVV10 by independent particles, moved to HSE06's gap, without excitons, local fields, phonons or spin–orbit coupling", "program": "dft", "known_error": "In our tests on 54 crystals with direct gaps over 1.2 eV, it missed the refractive index measured below the gap by 3% on average, while Abbe numbers were about a quarter too high, and absorption near the edge was often only half the measured."}, "notes": ["If p, d or f levels of I form a band edge, spin–orbit coupling mixes them, which can brighten a weak or forbidden transition, though not one that parity forbids, and can shrink the spread between polarisations.", "The onsets share the error of HSE06's gap. In our tests on 31 oxides and halides of Zn, Cd, Ga, In, Ge, Sn or Sb, HSE06's gap was nearly always narrower than the measured one, by 0.55 eV on average.", "The remaining notes are on the crystal's structure and ground state.", "The gap of a halide in r²SCAN+rVV10 is typically 25 to 35% too narrow, by our tests.", "With spin–orbit coupling a gap in r²SCAN+rVV10 is usually too narrow, so it needn't be nearer the real one than the gap without."], "caution": "Some of these results are doubtful; see the notes after them.", "structure": {"cell": {"a": 8.308, "c": 7.176}, "sites": [["Cs", "2d", "1/3", "2/3", 0.2574], ["Ca", "1a", 0, 0, 0], ["Cd", "1b", 0, 0, 0.5], ["I", "6i", 0.1706, 0.8294, 0.7402]], "relaxed_in": "r²SCAN+rVV10", "starting_structure": "a calculated one from the Alexandria database"}, "values": {"refractive_index_at_long_wavelengths": 1.95, "electronic_permittivity": 3.81, "refractive_index_at_589_nm": 2.02, "refractive_index_at_589_nm_by_polarisation": {"across c": 2.03, "along c": 2.0}, "birefringence_at_long_wavelengths": 0.017, "birefringence_at_589_nm": 0.029, "abbe_number": 19, "onset_of_direct_absorption_at_1_per_μm_eV": 3.46, "onset_above_band_gap_eV": 0.23, "onset_of_direct_absorption_at_10_per_μm_eV": 4.31, "direct_absorption_at_589_nm_per_μm": 0, "efficiency_of_an_ideal_solar_cell_0.5_μm_thick_by_direct_absorption_percent": 1.4}, "ground_state": {"method": "r²SCAN+rVV10", "program": "dft", "energy_above_hull_meV_per_atom": 7, "magnetic_order": "none"}, "notes_on_the_results": {"notes": ["Every transition is moved up by 0.55 eV, which makes the least direct gap 3.23 eV, as in HSE06. That is also its band gap.", "The transition across r²SCAN+rVV10's least direct gap, at Γ, is forbidden or nearly so: its Kane energy 2|p|²/m is under 0.01 eV. The first transition at that point whose mean Kane energy is 1 eV or more lies 0.25 eV higher.", "Some polarisation reaches 1 per μm at 3.45 eV, and at 3.79 eV all of them do, a spread of 0.34 eV. By axis, it is first reached at 3.45 eV across c and 3.79 eV along c.", "Up to 10 eV, the mean ε₂, smoothed by 0.1 eV, has peaks of 1.0 at 4.4 eV, 7.0 at 5.9 eV and 6.3 at 7.8 eV.", "Spin–orbit coupling, which is left out, narrows the least direct gap by 0.17 eV, and may move the onsets by as much."]}, "run_times": {"this_property": ["HSE06 single point with band energies (10 atoms, 36 k-points, bands at 2 k-points): 46 s on 16 vCPUs (Intel Xeon).", "r²SCAN+rVV10 single point with independent-particle optics (10 atoms, 48 k-points, 151 bands, k·p interpolation between the k-points): 99 s on 4 vCPUs (Intel Xeon).", "r²SCAN+rVV10 single point with independent-particle optics (10 atoms, 48 k-points, 1 k-point for the optics, 33 empty bands): 49 s on 4 vCPUs (Intel Xeon).", "Together these used 22 vCPU-minutes."]}}